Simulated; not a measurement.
{"formula": "CrB4", "space_group": "Immm", "property": "vacancy", "of": {"defect": "Cr vacancy", "charge": 0}, "method": {"name": "r²SCAN supercell, relaxed in a fixed cell", "program": "dft", "known_error": "In 25 pure metals the vacancy's energy was 0.3 eV from the measured one on average and up to 1.1 eV off; no alloy or metallic compound was checked, and of magnetic compounds only two oxides, whose O vacancies were 0.3 and 0.9 eV too high."}, "notes": ["It is in a supercell of 90 atoms that repeats every 9.5 Å.", "In the compound the chemical potential of Cr is at most its element's, and wherever it is lower, the vacancy costs less by as much.", "The remaining notes are on the crystal's structure and ground state.", "A real form can lie above another if it is made at high pressure or temperature. DFT can also misrank two forms, as r²SCAN puts rutile above anatase, and hcp Co above bcc.", "r²SCAN puts the magnetic metals Cr, Fe and Co too low in energy beside many of their compounds, so one that has been made can seem unstable, most of all where that element is among its competing phases."], "caution": "The crystal's structure or ground state is in some doubt; see the notes after the results.", "values": {"formation_energy_with_its_atom_put_in_its_element_eV": 5.3, "the_same_with_no_atom_moved_eV": 5.46, "element_as": "antiferromagnetic bcc Cr (space group Im-3m)", "change_of_net_moment_muB": 0.0}, "structure": {"cell": {"a": 2.85, "b": 4.731, "c": 5.46}, "sites": [["Cr", "2a", 0, 0, 0], ["B", "8l", 0, 0.1961, 0.3422]], "relaxed_in": "r²SCAN", "starting_structure": "a calculated one from the Materials Project"}, "ground_state": {"method": "r²SCAN", "program": "dft", "energy_above_hull_meV_per_atom": 9, "magnetic_order": "none"}, "notes_on_the_results": {"notes": ["Relaxing moves the nearest atoms: 12 B by 0.03 Å inwards on average.", "A learned potential (PET-OMat) gave DFT its first guess, and found no other low minimum by pushing the atoms around this vacancy.", "The remaining notes are on the crystal's structure and ground state.", "The crystal lies 9 meV per atom above another structure of this formula, one from the Materials Project in space group Pnnm."]}, "run_times": {"this_property": ["The learned potential PET-OMat, relaxations of a supercell with a vacancy (89 atoms, 1 defect position): 46 s on 16 vCPUs (AMD EPYC).", "r²SCAN relaxation in a fixed cell, 2 runs (3×3×3 k-mesh, 5 steps): 28 s (89 atoms) and 38 s (90 atoms) on 16 vCPUs (AMD EPYC).", "r²SCAN single point, 4 runs (89 atoms): from 20 s (3×3×3 k-mesh) to 2.1 min (6×6×6 k-mesh) on 16 vCPUs (AMD EPYC), summing to 3.9 min.", "r²SCAN single point, 2 runs (5 atoms): 6 s (486 k-points) and 20 s (3,888 k-points) on 4 vCPUs (AMD EPYC).", "Together these used 94 vCPU-minutes.", "Its runs, timed or not, include those on the perfect crystal, but not any shared ones behind its element's energy."]}}